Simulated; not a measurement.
{"formula": "CaNb4O11", "space_group": "P6_322", "property": "electric field gradients and quadrupole couplings", "method": {"name": "r²SCAN", "program": "dft", "known_error": "In our tests on 74 crystals, 83 quadrupole couplings of various elements lay typically 10% from the measured ones, and within 25% four times in five, though small ones can be far off."}, "notes": ["The gradients are for atoms at rest. Vzz is the tensor's principal value of largest size. A coupling is the size of eQVzz/h, for the isotope's tabulated quadrupole moment Q (Stone, IAEA, INDC(NDS)-0833, 2021). A site's number counts its element's sites in the structure's order.", "The remaining notes are on the crystal's structure and ground state.", "In a wide-gap oxide of Ti, V, Nb, Ta, Mo or W, the gap in r²SCAN is typically 0 to 15% below the measured edge of absorption, by our tests."], "structure": {"cell": {"a": 6.235, "c": 12.281}, "sites": [["Ca", "2c", "1/3", "2/3", 0.25], ["Nb", "2d", "1/3", "2/3", 0.75], ["Nb", "6g", 0.6426, 0, 0], ["O", "4f", "1/3", "2/3", 0.0345], ["O", "6g", 0.2436, 0, 0], ["O", "12i", 0.0546, 0.4368, 0.6553]], "relaxed_in": "r²SCAN", "starting_structure": "a guess, made by putting other elements into another crystal's structure, and relaxing or resizing it with learned potentials"}, "values": {"sites": {"Ca": {"Vzz_1e21_V_per_m2": -0.045, "asymmetry": 0.0, "isotope": "43Ca", "quadrupole_coupling_size_MHz": 0.044, "highest_NQR_line_MHz": 0.009}, "Nb1": {"Vzz_1e21_V_per_m2": -3.55, "asymmetry": 0.0, "Vzz_axis": "along c", "isotope": "93Nb", "quadrupole_coupling_size_MHz": 27.4, "highest_NQR_line_MHz": 4.57}, "Nb2": {"Vzz_1e21_V_per_m2": 11.5, "asymmetry": 0.43, "Vzz_axis": "at right angles to c", "isotope": "93Nb", "quadrupole_coupling_size_MHz": 88.8, "highest_NQR_line_MHz": 14.6}, "O1": {"Vzz_1e21_V_per_m2": -2.05, "asymmetry": 0.0, "isotope": "17O", "quadrupole_coupling_size_MHz": 1.27, "highest_NQR_line_MHz": 0.381}, "O2": {"Vzz_1e21_V_per_m2": 2.73, "asymmetry": 0.11, "isotope": "17O", "quadrupole_coupling_size_MHz": 1.69, "highest_NQR_line_MHz": 0.506}, "O3": {"Vzz_1e21_V_per_m2": -2.64, "asymmetry": 0.22, "isotope": "17O", "quadrupole_coupling_size_MHz": 1.64, "highest_NQR_line_MHz": 0.486}}}, "ground_state": {"method": "r²SCAN", "program": "dft", "energy_above_hull_meV_per_atom": 2, "magnetic_order": "none"}, "notes_on_the_results": {"notes": ["By Löwdin's projections, Nb1's d orbitals hold 2.96 electrons, and dxy + dx²−y² − (dxz + dyz)/2 − dz² is +0.02, with z along the axis of Vzz; Nb2's d orbitals hold 2.97 electrons, and dxy + dx²−y² − (dxz + dyz)/2 − dz² is +0.03, with z along the axis of Vzz. These counts move charge from anions to cations, so they compare only between sites with like neighbours, and to about 0.03 electron. A positive imbalance makes Vzz more positive, but uneven p orbitals, which aren't counted, often outweigh it."]}, "run_times": {"this_property": ["r²SCAN single point with electric field gradients (32 atoms, 108 k-points): 17 s on 4 vCPUs (AMD EPYC).", "r²SCAN single point (32 atoms, 108 k-points): 23 s on 4 vCPUs (AMD EPYC).", "Together these used 2.7 vCPU-minutes."]}}